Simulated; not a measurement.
{"formula": "BN", "space_group": "F-43m", "property": "the electronic and static permittivities, Born charges and optical vibrations at Γ", "method": {"name": "the dielectric response, starting from the crystal as relaxed in r²SCANh", "program": "our DFT code", "run_in": "r²SCANh", "as_run": ["Our DFT code calculated the response to a field and the vibrations at Γ by perturbation theory in r²SCANh, for the relaxed crystal."], "by_quantity": ["birefringence: r²SCANh, of the electrons alone, at long wavelengths; in size", "refractive index: r²SCANh, of the electrons alone, at long wavelengths"], "in_general": "Perturbation theory gives the electronic permittivity and, except in most magnets, the Born charges. Where it can't take the ground state's functional, another stands in. Harmonic vibrations give the ions' part. Against measurements, r²SCAN's electronic permittivity was typically 5% off (HSE06's 2%), at worst 31% high or 66% low, and the top frequency 3%. Across 120 crystals, r²SCAN's static permittivity was typically 4% off below 20, and 21% above. Our DFT code gives the electrons' response and force constants. A repeat uses VASP. Our own scripts take slopes where runs give only forces or Berry phases, impose symmetry and sum rules, find the modes, and apply Gonze and Lee's formulas."}, "notes": ["Our DFT code calculated the response to a field and the vibrations at Γ by perturbation theory in r²SCANh, for the relaxed crystal."], "values": {"electronic_permittivity": 4.39, "static_permittivity": 6.8, "refractive_index": 2.095, "birefringence": 0, "lowest_optical_vibration_at_Γ_in_cm⁻¹": 1061, "highest_vibration_at_Γ_without_the_longitudinal_shift_in_cm⁻¹": 1061, "highest_vibration_at_Γ_with_the_longitudinal_shift_in_cm⁻¹": 1323}, "structure": {"cell": {"a": 3.602}, "sites": [["B", "4a", 0, 0, 0], ["N", "4c", 0.25, 0.25, 0.25]], "relaxed_in": "r²SCANh", "starting_structure": "a measured one from the Crystallography Open Database"}, "notes_on_the_results": {"notes": ["Electronic permittivity ε∞, with the ions held: 4.39. Well below the gap and above the vibrations, the mean gives a refractive index of 2.095.", "Born charges in e, as means over directions: B +1.99, N −1.99.", "Static permittivity, with the ions free and the cell held: 6.82. The ions' part comes from the vibration at 1061 cm⁻¹, whose kinetic energy is 56% B and 44% N.", "Optical vibrations at Γ, without the longitudinal shift, in cm⁻¹: 1061* (×3). Those marked * are infrared-active. With the field that a long polar wave brings, the highest frequency in any direction is 1323 cm⁻¹."]}, "run_times": {"this_calculation": ["Our DFT code, r²SCANh DFPT Γ-point phonons with their ground state (2 atoms, 9×9×9 k-mesh): 24 s on 16 vCPUs (Intel Xeon).", "Our DFT code, r²SCANh single point (2 atoms, 6×6×6 k-mesh): 2 s on 16 vCPUs (Intel Xeon).", "Our DFT code, r²SCANh DFPT permittivity and Born charges with their ground state, 2 runs (2 atoms): 3 s (6×6×6 k-mesh) and 7 s (9×9×9 k-mesh) on 16 vCPUs (Intel Xeon).", "Together these used 9.6 vCPU-minutes."]}}